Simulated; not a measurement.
{"formula": "Co2P", "space_group": "Fm-3m", "property": "relaxed structure and formation energy", "method": {"name": "r²SCAN", "program": "dft", "known_error": "On compounds other than oxides and halides in our tests, it missed measured formation enthalpies by 0.06 eV per atom and volumes by 1.6% on average. Its competing phases and elements may have used any of our builds. Put on one zero, their energies agreed within 0.13 meV per atom in nine of ten, but about one magnetic run in fifty ended in another state."}, "notes": ["A learned potential took the relaxation's first steps, and DFT finished it. No distortion of lower symmetry was looked for, except any that an order of spins or orbitals brings, so the crystal may be unstable against one.", "The hull is built from a list of measured and predicted phases of these elements, in the same method. Most of those were relaxed by a learned potential and then loosely by DFT, which in a few left the potential's cell as it was.", "In our tests the cohesive energies of 22 transition metals missed by 0.4 eV per atom on average, and a compound carries its elements' errors in proportion.", "The states at the Fermi level are averaged over about 0.1 eV.", "r²SCAN puts the magnetic metals Cr, Fe and Co too low in energy beside many of their compounds, so one that has been made can seem unstable, most of all where that element is among its competing phases. In our tests, the formation energies of CoSb, Co₂P, Zr₂Co, HfCo₂, FeGe, FeSi and Cr₃Si lay about 0.1 to 0.2 eV per atom above measured ones, but those of Pt's alloys with Cr or Fe (CrPt₃, FePt, FePt₃ and Fe₃Pt) lay about as far below."], "values": {"formation_energy_eV_per_atom": -0.455, "energy_above_hull_meV_per_atom": 0, "cohesive_energy_eV_per_atom": 4.73, "band_gap_eV": 0.0, "states_at_fermi_level_per_eV_per_atom": 0.44, "unenhanced_sommerfeld_coefficient_mJ_per_K2_per_mol_of_atoms": 1.05, "density_g_per_cm3": 7.43, "volume_Å3_per_atom": 11.09, "magnetic_order": "none", "dimensions_of_bonding": 3, "is_polar": false, "nearest_neighbours_Å": {"Co–P": 2.21}, "neighbours": {"Co": "4 P at 2.21 Å and 6 Co at 2.55 Å [CoP₄ tetrahedron]", "P": "8 Co at 2.21 Å [PCo₈ cube]"}, "lowest_mixture_of_other_formulas": [{"formula": "Co12P7", "space_group": "P-6", "share_of_atoms": 0.528, "formation_energy_eV_per_atom": -0.394, "structure_is_from": "OQMD"}, {"formula": "Co12P5", "space_group": "I4/m", "share_of_atoms": 0.472, "formation_energy_eV_per_atom": -0.322, "structure_is_by_analogy": true}], "energy_above_that_mixture_meV_per_atom": -95}, "measured": ["Measured on Co2P (Pnma): density 7.55 g/cm³ (X-ray).", "Measured on Co2P (Pnma): density 7.546 g/cm³ (x-ray).", "Measured on Co2P (Pnma): formation enthalpy -196 kJ/mol (298 K).", "Measured on Co2P (anti-PbCl2 type, Pnma): formation enthalpy -179.9 kJ/mol (from red phosphorus).", "Measured on Co2P (Pnma): formation enthalpy -45 kcal/mol (298 K).", "Measured on Co2P (Pnma): volume 10.92 Å³/atom (diffraction)."], "structure": {"cell": {"a": 5.106}, "sites": [["Co", "8c", 0.25, 0.25, 0.25], ["P", "4a", 0, 0, 0]], "relaxed_in": "r²SCAN", "before_relaxation": {"source": "a calculated one from the Alexandria database", "space_group": "Fm-3m", "cell": {"a": 5.158}, "sites": [["Co", "8c", 0.25, 0.25, 0.25], ["P", "4a", 0, 0, 0]]}}, "notes_on_the_results": {"notes": ["Through its 4 P, Co shares edges with 6 Co, and corners with 16 Co (Co–P–Co 109 to 180°).", "The formation energy is relative to ferromagnetic fcc Co (lower in r²SCAN than its usual form) and black P (measured enthalpies usually start from red P or else from white P, which lies higher).", "Another structure of this formula, a measured one (COD 9009202) in space group Pnma, lies 50 meV per atom above the crystal.", "The relaxed crystal is itself among the listed phases, one built by analogy with a form of Rh₂P.", "No lower state came from starting with parallel or opposed spins."]}, "run_times": {"relaxation_and_ground_state": ["The learned potential PET-OMat, first guess at the structure, which DFT may not use (3 atoms): 12 s on 4 vCPUs (AMD EPYC).", "r²SCAN single point, 10 runs: from 3 s (3 atoms, 10×10×10 k-mesh, light settings) to 9 s (6 atoms, 512 k-points, spin-polarised, light settings) on 4 vCPUs (Intel Xeon), summing to 60 s.", "r²SCAN relaxation, 2 runs (3 atoms): 10 s (10×10×10 k-mesh, 7 steps) and 10 s (18×18×18 k-mesh, 4 steps) on 4 vCPUs (Intel Xeon).", "r²SCAN single point with band energies (3 atoms, 11×11×11 k-mesh, bands at 199 k-points): 5 s on 4 vCPUs (Intel Xeon).", "Together these used 6.5 vCPU-minutes."]}}